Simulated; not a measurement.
{"formula": "CuSbS2", "space_group": "Pnma", "property": "surface energy and band edges", "of": {"face": "(0 0 1)", "termination": "CuS, with S at 1.11 Å beneath it as cut"}, "method": {"name": "r²SCAN+rVV10 on a slab, with HSE06 for the band edges that are marked so", "program": "dft", "known_error": "In our tests on ten faces, ionisation energies were on average 0.4 eV off in HSE06 and 0.8 in r²SCAN, and up to 1.1 and 1.7 too low (MgO), and seven faces' affinities 0.3 and 0.4 eV off on average, and up to 0.9 and 1.2; the surface energy is untested."}, "notes": ["Layers, chains or molecules can stay where the learned potential left them, with forces under the limit, so the outer atoms' moves are unsure.", "The cut breaks 8.8 Cu–S (2.27 Å) bonds per nm², for the two new faces together.", "The slab is bare and stoichiometric. A learned potential (PET-OMat) chose its cut and starting positions, from which r²SCAN+rVV10 relaxed it, with its middle held. A reconstruction may have been missed.", "The values leave out spin–orbit coupling.", "The remaining notes are on the crystal's structure and ground state.", "r²SCAN+rVV10 puts Cu's and Ag's filled d levels too high, so such a compound's gap is typically 0.6 to 1.1 eV too narrow, and can close."], "caution": "The crystal's structure or ground state is in some doubt; see the notes after the results.", "structure": {"cell": {"a": 6.045, "b": 3.772, "c": 14.41}, "sites": [["Cu", "4c", 0.2458, 0.25, 0.1736], ["Sb", "4c", 0.2738, 0.25, 0.9364], ["S", "4c", 0.1216, 0.25, 0.3224], ["S", "4c", 0.378, 0.25, 0.5986]], "relaxed_in": "r²SCAN+rVV10", "starting_structure": "a measured one from the Crystallography Open Database", "slab": {"atoms": 32, "thickness_A": 28.8, "surface_cell": {"a": 3.77, "b": 6.05, "gamma": 90.0}}}, "values": {"surface_energy_J_per_m2": 0.41, "ionisation_energy_eV": 5.26, "electron_affinity_eV": 4.28, "ionisation_energy_hse06_eV": 5.74, "electron_affinity_hse06_eV": 4.12, "gap_at_face_eV": 0.98, "tensile_surface_stress_averaged_over_directions_N_per_m": -0.5, "outer_atoms_move_out_from_slab_middle_A": {"Cu": -0.44, "S": 0.12}}, "measured": ["The measured ionisation energy is 4.98 eV, by x-ray photoemission, on a polycrystalline film (Whittles et al., 2017).", "The measured electron affinity is 3.43 eV, as ionisation energy less the indirect gap at 300 K, by photoemission and optical absorption, on a polycrystalline film (Whittles et al., 2017).", "A measured value depends on the face, and on how clean and flat the surface was.", "Measured on CuSbS2 (Pnma): electron affinity 3.43 eV (XPS).", "Measured on CuSbS2 (Pnma): ionisation energy 4.98 eV (XPS).", "Measured on CuSbS2 (Pnma): ionisation energy 4.98 eV (thermally treated, after in vacuo surface cleaning, residual Na and oxide, XPS).", "Measured on CuSbS2 (Pnma): ionisation energy 4.98 eV (surface cleaned in vacuo, no thermal treatment, Sb- and S-rich surface, XPS)."], "ground_state": {"method": "r²SCAN+rVV10", "program": "dft", "energy_above_hull_meV_per_atom": 2, "magnetic_order": "none"}, "notes_on_the_results": {"notes": ["Another cut of this face gives 0.39 J/m².", "The remaining notes are on the crystal's structure and ground state.", "Learned potentials relaxed some other structures of this formula and put them higher, and DFT didn't calculate them, so one may still be lower."]}, "run_times": {"this_property": ["The learned potential PET-OMat, first guess at the structure, which DFT may not use (16 atoms): 15 s on 4 vCPUs (AMD EPYC).", "The learned potential PET-OMat, screening and relaxations of candidate slabs, 3 runs (at most 128 atoms): from 50 s (1 face) to 4.7 min (14 faces) on 16 vCPUs, summing to 7.7 min.", "r²SCAN+rVV10 relaxation in a fixed cell, 8 runs (cell with vacuum): from 11 s (16 atoms, 15 k-points, 6 steps) to 2.1 min (80 atoms, 12 k-points, 6 steps) on 16 vCPUs (AMD EPYC), summing to 6.7 min.", "r²SCAN+rVV10 single point, 7 runs (16 atoms): from 13 s (15 k-points, cell with vacuum) to 29 s (24 k-points, cell with vacuum) on 4 vCPUs (AMD EPYC), summing to 2.3 min.", "r²SCAN+rVV10 single point, 10 runs: from 10 s (16 atoms, 40 k-points, cell with vacuum) to 88 s (80 atoms, 16 k-points, cell with vacuum) on 16 vCPUs (AMD EPYC), summing to 6.3 min.", "r²SCAN+rVV10 single point with band energies, 4 runs (cell with vacuum): from 49 s (32 atoms, 40 k-points, bands at 26 k-points) to 2.1 min (80 atoms, 16 k-points, bands at 15 k-points) on 16 vCPUs (AMD EPYC), summing to 6.2 min.", "r²SCAN+rVV10 single point with band energies, 2 runs (16 atoms, bands at 1 k-point): 12 s (24 k-points) and 18 s (64 k-points) on 4 vCPUs (AMD EPYC).", "HSE06 single point with band energies (16 atoms, 64 k-points, bands at 4 k-points): 49 s on 16 vCPUs (AMD EPYC).", "HSE06 single point, 4 runs (cell with vacuum): from 92 s (16 atoms, 8 k-points) to 29 min (48 atoms, 6 k-points) on 16 vCPUs (AMD EPYC), summing to 48 min.", "Together these used 20 vCPU-hours.", "These runs were for 4 cuts of its faces together."]}}